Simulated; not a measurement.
{"formula": "Mg2AlSbO6", "space_group": "R3", "property": "Seebeck coefficient against doping and temperature", "of": {"carriers": "electrons"}, "method": {"name": "Boltzmann equation at a constant relaxation time, on HSE06's bands with spin–orbit coupling, as our own script fitted them to its levels and r²SCAN's", "program": "The DFT code and BoltzTraP2 26.3.1", "known_error": "In our only tests with gaps over 1 eV in r²SCAN, on three oxides and TiCoSb, whose gaps reach 2.2 eV, it fell short of all 14 measured coefficients, typically by a third."}, "notes": ["BoltzTraP2 interpolated the bands from 234 k-points that symmetry leaves distinct, and misses further points near the edges by about 2 meV.", "Each mass is that of one parabolic band with as many electrons and the same conductivity or Seebeck coefficient.", "The values without an axis are for grains of all orientations side by side.", "While one sign of carrier conducts, the coefficient depends on how the relaxation time changes with energy, and not on its length. The second set of values has scattering in proportion to the density of states, which in doped crystals missed measurements by more, nearly always falling short, and sometimes had the wrong sign.", "The highest power factor is sought among the dopings of 10¹⁷ to 10²¹ per cm³ that give the coefficient the carriers' own sign, and leave the Fermi level within 0.5 eV of the gap.", "Doping only moves the Fermi level in the static crystal's bands, which is crude at 10²¹ per cm³. Phonon drag and polarons are left out, and whether the crystal can be so doped or so heated isn't calculated.", "The remaining notes are on the crystal's structure and ground state.", "The gap in r²SCAN is typically 20 to 30% too narrow, by our tests."], "caution": "Some of these results are doubtful; see the notes after them.", "values": {"net_doping_per_cm3": [1e+18, 1e+19, 1e+20, 1e+21], "seebeck_coefficient_microvolt_per_K": {"300 K": [-379, -191, -58, null], "600 K": [-470, -275, -108, null], "900 K": [-524, -327, -148, null]}, "seebeck_coefficient_with_scattering_by_density_of_states_microvolt_per_K": {"300 K": [-329, -148, -34, null], "600 K": [-419, -226, -70, null], "900 K": [-470, -275, -101, null]}, "seebeck_coefficient_by_axis_microvolt_per_K": {"a": {"300 K": [-379, -191, -57, null], "600 K": [-469, -275, -107, null], "900 K": [-523, -327, -147, null]}, "c": {"300 K": [-379, -191, -58, null], "600 K": [-470, -276, -109, null], "900 K": [-525, -328, -149, null]}}, "conductivity_over_relaxation_time_1e18_per_ohm_m_s": {"300 K": [0.067, 0.66, 6.2, null], "600 K": [0.064, 0.64, 6.0, null], "900 K": [0.062, 0.61, 5.8, null]}, "conductivity_over_relaxation_time_by_axis_1e18_per_ohm_m_s": {"a": {"300 K": [0.065, 0.64, 5.9, null], "600 K": [0.062, 0.62, 5.8, null], "900 K": [0.059, 0.59, 5.6, null]}, "c": {"300 K": [0.071, 0.71, 6.6, null], "600 K": [0.069, 0.68, 6.5, null], "900 K": [0.066, 0.66, 6.3, null]}}, "fermi_level_above_the_conduction_band_bottom_eV": {"300 K": [-0.05, 0.02, 0.18, null], "600 K": [-0.15, -0.02, 0.17, null], "900 K": [-0.28, -0.09, 0.14, null]}, "conductivity_mass_in_electron_masses": {"300 K": [0.42, 0.42, 0.46, null], "600 K": [0.44, 0.44, 0.47, null], "900 K": [0.46, 0.46, 0.48, null]}, "seebeck_mass_in_electron_masses": {"300 K": [0.41, 0.41, 0.42, null], "600 K": [0.42, 0.42, 0.42, null], "900 K": [0.42, 0.42, 0.43, null]}, "highest_power_factor_over_relaxation_time_1e10_W_per_m_K2_s": {"300 K": 2.6, "600 K": 7.2, "900 K": 13}, "doping_at_that_power_factor_per_cm3": {"300 K": 2e+19, "600 K": 6e+19, "900 K": 1e+20}, "seebeck_coefficient_at_that_power_factor_microvolt_per_K": {"300 K": -129, "600 K": -136, "900 K": -138}, "gap_of_these_bands_eV": 5.18}, "structure": {"cell": {"a": 5.072, "c": 13.479}, "sites": [["Mg", "3a", 0, 0, 0], ["Mg", "3a", 0, 0, 0.4996], ["Al", "3a", 0, 0, 0.2111], ["Sb", "3a", 0, 0, 0.7088], ["O", "9b", 0.0453, 0.6994, 0.2784], ["O", "9b", 0.0508, 0.3579, 0.7806]], "relaxed_in": "r²SCAN", "starting_structure": "a calculated one from the Alexandria database"}, "ground_state": {"method": "r²SCAN", "program": "dft", "energy_above_hull_meV_per_atom": 33, "magnetic_order": "none"}, "notes_on_the_results": {"notes": ["The bands are r²SCAN's, corrected by a fit to HSE06's own levels at 56 k-points. Near the edges the fit misses a point that is left out of it by about 4 meV, on average.", "The bands have a gap of 5.18 eV, against a gap of 4.16 eV in r²SCAN with spin–orbit coupling.", "Within 0.3 eV of their bottom, the conduction bands have minima at Γ (one valley).", "A null Seebeck coefficient at one doping is where the Fermi level would lie over 0.5 eV beyond the gap, which wasn't calculated."]}, "run_times": {"this_property": ["r²SCAN+SOC single point with band energies, 5 runs (10 atoms, 98 k-points): from 8 s (bands at 10 k-points) to 17 s (bands at 136 k-points) on 16 vCPUs (AMD EPYC), summing to 54 s.", "Gaussian-process model of a hybrid's correction to the bands, 3 runs: 1 to 3 s each on 4 vCPUs (Intel Xeon), summing to 6 s.", "HSE06+SOC single point with band energies, 2 runs (10 atoms, 50 k-points, light settings): 44 s (bands at 20 k-points) and 73 s (bands at 26 k-points) on 16 vCPUs (AMD EPYC).", "BoltzTraP2, band interpolation and Boltzmann transport (10 atoms, 16 bands, 234 irreducible k-points): 14 s on 4 vCPUs (Intel Xeon).", "BoltzTraP2, band interpolation and search for valleys (10 atoms, 16 bands, 234 irreducible k-points): 5 s on 4 vCPUs (Intel Xeon).", "Together these used 47 vCPU-minutes."]}}